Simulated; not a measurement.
{"formula": "RuP2", "space_group": "Pnnm", "property": "Bader charges", "method": {"name": "r²SCAN, with Bader's analysis of the density", "program": "our DFT code", "known_error": "In our tests on over 100 crystals, our DFT code's and VASP's mean charges of an element differed by 0.01 e in the median, and by about 0.3 e at most, in perchlorates, where our DFT code's match a calculation with all the electrons."}, "notes": ["A Bader charge is not an oxidation state: in a salt it's usually smaller, and in an alloy it also counts how the atoms share the space.", "Our own script averages the atoms' charges, and gives any maximum of the density on a bond between two like atoms of a non-metal or metalloid to those atoms."], "structure": {"cell": {"a": 5.116, "b": 5.902, "c": 2.896}, "sites": [["Ru", "2a", 0, 0, 0], ["P", "4g", 0.1628, 0.3736, 0]], "relaxed_in": "r²SCAN", "starting_structure": "a measured one from the Crystallography Open Database"}, "values": {"mean_charges_e": {"Ru": 0.18, "P": -0.09}, "mean_basin_volumes_Å3": {"Ru": 14.1, "P": 14.8}}, "ground_state": {"method": "r²SCAN", "program": "our DFT code", "energy_above_hull_meV_per_atom": 0, "magnetic_order": "none"}, "notes_on_the_results": {"notes": ["The remaining notes are on the crystal's structure and ground state.", "At its size, the gap in r²SCAN is typically 20 to 40% too narrow, by our tests, and can be under half the real one."]}, "run_times": {"this_property": ["Our DFT code, r²SCAN single point with Bader charges (6 atoms, 450 k-points): 23 s on 4 vCPUs (AMD EPYC)."]}}